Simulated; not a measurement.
{"formula": "AgHgSBr", "space_group": "Pmma", "property": "large polarons", "method": {"name": "r²SCAN+rVV10, by Fröhlich's model and Feynman's solution of it, from the band masses, the Born charges and the vibrations at Γ, with the response to a field in r²SCAN", "program": "dft", "known_error": "In our tests on six simple semiconductors and halides, the electrons' coupling lay within 20% of the value that follows from measurements in five (listed by Devreese, arXiv:cond-mat/0004497) and was half of it in CuCl (whose measured phonon we took from memory), and holes, edges of d or f bands and compounds of Pb, Bi or Po weren't tested."}, "notes": ["Spin–orbit coupling is left out. Where an edge is made of the levels of Hg or Br, other than s levels, it can change that carrier's mass severalfold, and the other values change with the mass.", "Masses are in electron masses, at the polar phonons' energy from each band edge, and α is the Fröhlich coupling. The model leaves out short-range forces, which can trap a carrier whatever its α.", "Here k is in the reciprocal vectors of the cell that is given.", "The remaining notes are on the crystal's structure and ground state.", "A real form can lie above another if it is made at high pressure or temperature. DFT can also misrank two forms, as r²SCAN puts rutile above anatase, and hcp Co above bcc.", "r²SCAN+rVV10 puts Cu's and Ag's filled d levels too high, so such a compound's gap is typically 0.6 to 1.1 eV too narrow, and can close."], "caution": "Some of these results are doubtful; see the notes after them.", "structure": {"cell": {"a": 9.209, "b": 4.711, "c": 9.61}, "sites": [["Ag", "4i", 0.0864, 0, 0.2898], ["Hg", "2b", 0, 0.5, 0], ["Hg", "2f", 0.25, 0.5, 0.7277], ["S", "4j", -0.008, 0.5, 0.7521], ["Br", "2e", 0.25, 0, 0.0109], ["Br", "2e", 0.25, 0, 0.5259]], "relaxed_in": "r²SCAN+rVV10", "starting_structure": "a measured one from the Crystallography Open Database"}, "values": {"electron_frohlich_coupling": null, "electron_polaron_binding_meV": null, "electron_polaron_mass_m_e": null, "hole_frohlich_coupling": null, "hole_polaron_binding_meV": null, "hole_polaron_mass_m_e": null, "mean_longitudinal_polar_phonon_meV": null}, "ground_state": {"method": "r²SCAN+rVV10", "program": "dft", "energy_above_hull_meV_per_atom": 10, "magnetic_order": "none"}, "notes_on_the_results": {"notes": ["A vibration at Γ is too near zero to tell whether the crystal would distort. It lies at 19i cm⁻¹, and its kinetic energy is 84% Ag and 10% Br.", "ε∞ is 5.46. What follows is for the undistorted crystal, and leaves out any vibration that stays imaginary with the long wave's own field. By the others, 1/ε∞ − 1/ε₀, as a mean over directions, is 0.0965. The longitudinal polar modes that screen most lie between 10 and 20 meV. Of all this, only ε∞ counts as a value.", "Electrons, at Γ: the conductivity mass is 0.31, and α uses ⟨√m⟩² = 0.32. Summed over the polar modes, α is 1.76, and with a mean phonon of 14 meV the length √(ħ/2mω) is 29.6 Å. The polaron is bound by 24.7 meV, and its mass is 0.44. None of these numbers for the electrons counts as a value, since the crystal may distort.", "Holes, at a point near k = (0.03, 0.21, 0.5): the conductivity mass is 1.3, and α uses ⟨√m⟩² = 1.5. Summed over the polar modes, α is 3.85, and with a mean phonon of 14 meV the length √(ħ/2mω) is 13.6 Å. The polaron is bound by 55.5 meV, and its mass is 4.0. With the band's anisotropy, the coupling is taken to add to the polaron's mass as α = 4.43 would in a round band. By direction and band, the masses run from about 0.94 to 4.6 or more, so one mass stands for them only roughly. None of these numbers for the holes counts as a value, since the crystal may distort, and since in r²SCAN+rVV10 another valley at a point near k = (0.47, 0.17, 0), or a flat stretch of the band, lies within 0.05 eV of their edge, and the model leaves that out.", "The remaining notes are on the crystal's structure and ground state.", "The crystal lies 10 meV per atom above another structure of this formula, one from our own calculations in space group Pbam."]}, "run_times": {"this_property": ["r²SCAN+rVV10 finite-difference Γ-point phonons with their ground state (16 atoms, 32 k-points): 73 s on 16 vCPUs (AMD EPYC).", "r²SCAN DFPT permittivity and Born charges with their ground state (16 atoms, 32 k-points, further k-points of its own for the field's response): 2.5 min on 4 vCPUs (Intel Xeon 6975P-C).", "r²SCAN+rVV10 single point with band energies, 4 runs (16 atoms, 24 k-points): from 7 s (bands at 27 k-points) to 40 s (bands at 197 k-points) on 16 vCPUs, summing to 87 s.", "r²SCAN+rVV10 single point with band energies, 2 runs (16 atoms, 24 k-points): 14 s (bands at 1 k-point) and 17 s (bands at 4 k-points) on 4 vCPUs (Intel Xeon).", "Together these used 55 vCPU-minutes."]}}